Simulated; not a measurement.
{"formula": "Sc6Sb3AsSe2", "space_group": "C2/m", "property": "optical response and colour of a metal", "method": {"name": "r²SCAN", "program": "dft", "known_error": "In our tests on 21 metals, its reflectance near 633 nm missed the measured one by 4 percentage points in the median, but by 19 to 28 in copper, TiN and AuAl₂, and in an earlier test by 38 in VN."}, "notes": ["The spectrum is that of independent particles, without local fields or spin–orbit coupling. The free electrons' damping isn't calculated, but taken as 0.1 eV. The transitions between bands are smeared by 0.1 eV, and their lifetimes, which would smooth peaks and dips, are left out.", "A reflectance is a flat surface's at normal incidence, and the colour is that of its mirror reflection in daylight. They and ε are means over polarisations. The film is free-standing and has that mean ε, and the sunlight is AM1.5G. The sphere is far smaller than the wavelength, and a value for a range is a mean over photon energy.", "The lowest plasmon is taken as the first energy at which ε₁ rises through zero with an ε₂ under 2, or under 5 if that zero is sharp. The strongest peak of energy loss can lie far higher. Over 8 eV ε₁ often grazes zero, so the plasmon can be many eV wide, and another zero could have counted. Its energy hasn't been tested against measurement."], "values": {"unscreened_plasma_energy_of_free_electrons_eV": 3.76, "least_unscreened_plasma_energy_over_polarisations_eV": 3.64, "polarisation_of_plasmon_and_onset": "none, as they are those of the mean ε", "lowest_plasmon_eV": 16.88, "interband_onset_eV": null, "reflectance_percent": {"450 nm": 40, "550 nm": 36, "633 nm": 36, "650 nm": 37}, "permittivity_at_633_nm": {"ε1": 6.3, "ε2": 10}, "interband_ε2": {"0.5 eV": 2.4, "0.75 eV": 5.1, "1 eV": 7.5, "1.25 eV": 8.8, "1.5 eV": 10, "2 eV": 9.6, "3 eV": 11, "5 eV": 8.0}, "colour_CIELAB": {"L*": 67, "a*": 0, "b*": -4, "C*": 4}, "sunlight_absorbed_by_an_opaque_piece_percent": 59, "daylight_through_a_10_nm_film_percent": 39, "width_of_hyperbolic_range_eV": 0.0, "absorption_of_a_small_sphere_in_water_um2_per_um3": {"400 to 700 nm": 13, "700 to 1350 nm": 7.9}, "mean_interband_ε2_from_800_to_2500_nm": 7.1}, "structure": {"cell": {"a": 6.929, "b": 12.005, "c": 6.987, "beta": 109.22}, "sites": [["Sc", "4i", 0.2537, 0, 0.7372], ["Sc", "8j", 0.2408, 0.3372, 0.7344], ["Sb", "2a", 0, 0, 0], ["Sb", "4g", 0, 0.3306, 0], ["As", "2d", 0, 0.5, 0.5], ["Se", "4h", 0, 0.1659, 0.5]], "relaxed_in": "r²SCAN", "starting_structure": "a calculated one from the Alexandria database"}, "ground_state": {"method": "r²SCAN", "program": "dft", "energy_above_hull_meV_per_atom": 25, "magnetic_order": "none"}, "notes_on_the_results": {"notes": ["The free electrons' plasma energy is 3.76 eV (3.8 along a, 3.8 along b and 3.6 perpendicular to the ab plane). The mean ε₁ first rises through zero at 0.91 eV, but with an ε₂ of 8.8 that is too damped to count as a plasmon. The lowest zero that is sharp, or has little loss, is the plasmon at 16.88 eV.", "Up to 8 eV, the mean ε₂ of the transitions between bands has a local peak of 12 at 2.6 eV. It is already over 1 at 0.3 eV, the lowest energy that is looked at, so no onset is given. A clear window, in which it stays under 1 just above the plasmon, is looked for only where the plasmon lies under 5 eV.", "At 633 nm, depending on the polarisation, the reflectance runs from 34 to 40%, a contrast of 5 points by the unrounded values.", "Between 0.5 and 5 eV, a small sphere of it in water absorbs with its most prominent peak at 0.81 eV, where its cross-section for each volume is 9.7 μm² per μm³ and ε is −0.84 + 6.9i for the polarisation that absorbs most. By 5 eV that cross-section has risen further, to 56. The sphere's plasmon needs ε₁ near −3.5 and a small ε₂.", "From 5.64 eV to 6.42 eV, ε₁ is negative for one polarisation and positive for another, and that is the widest of several such stretches. But to count as hyperbolic it has to be larger in size than ε₂ in both, and no such range is 0.05 eV wide. Within that stretch it comes nearest at 6.20 eV, where ε is −0.43 + 6.4i along b and 0.45 + 6.8i nearly perpendicular to the ab plane."]}, "run_times": {"this_property": ["r²SCAN single point with independent-particle optics (12 atoms, 240 k-points, 120-point k-mesh for the optics, 188 bands, k·p interpolation between the k-points): 90 s on 16 vCPUs (AMD EPYC)."]}}